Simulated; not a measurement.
{"material": "amorphous SiO₂/largely crystalline HfO₂ with an oxide layer of 75% V and 25% Ti", "family": "dipole layers between amorphous silica and largely crystalline hafnia", "design": {"dopant": "V", "codopant": "Ti", "share": 25}, "added_cations_1e14_per_cm2": {"Ti": 1.81, "V": 5.44}, "method": "Learned potentials made this structure. NEP89 quenched the two films, and PET-MAD relaxed them, and then, with every mass set to 25 u, melted the middle of the stack at 5000 K, held it at 3200 K for 4.5 ps, cooled it to 1400 K in 9 ps and then to 100 K, and relaxed it. r²SCAN at 500 eV (PAW, Γ point, dipole correction) then relaxed it for up to 12 steps, towards 0.12 eV/Å. Atoms tagged 0 stayed where the potentials put them, and those tagged 2 moved as one body. The undoped stacks' and crystalline oxides' values were calculated beforehand in the DFT code, with the same PAW files. A threshold shift is the vacuum step of a blank, which is the same stack with a layer of HfO₂, less this stack's.", "check_against_measurements": "This method missed its check: for six elements, differences between mean shifts were 0.32 V off, where 0.25 was allowed and predicting no change gives 0.44. That supports a large change's direction, and not its size. The other quantities are unchecked. Measured with Ti alone, in other stacks: about +0.25 V for 1 nm of its oxide (Maeng et al., Applied Physics Letters 96, 082905, 2010). No measured shift was compared for V.", "limits": "There is no silicon channel, gate metal or fixed charge, and the layer was put at the interface by hand. The potentials have no explicit long-range electrostatics. PET-MAD's energies favour large dipoles more than r²SCAN's do, so it probably exaggerates differences between layers. The slab's free faces can set its gap. The melt's height is fixed by an assumed volume for each oxide, which the added thickness mostly repeats.", "note": "This is one small glass. Its step scatters from glass to glass by 0.6 to 1.2 V, depending on the layer, so only the mean of many is a prediction. A state's shares are as the DFT code divides it among the atoms, and another division would give other shares.", "zero_of_the_shifts": "The blank only adds HfO₂ to HfO₂, which should shift nothing, yet its vacuum step lies 0.26 ± 0.05 V from that of the stack with no layer, for an unknown cause. So the zero of these shifts is unsure by about that much, and those from the blank were mostly more negative than the measured ones. This layer's mean shift is negative from the blank and positive from the stack with no layer, so the calculation doesn't show which way it moves a threshold.", "threshold_shift_of_all_cells_V": {"mean": -0.222, "standard_error": 0.061, "cells": 125, "mean_from_the_stack_with_no_layer": 0.061}, "r2SCAN": {"vacuum_step_hafnia_less_silica_eV": -0.956, "slab_gap_eV": 1.269, "highest_filled_state_shares": {"O": 0.93, "Si": 0.0, "Hf": 0.07, "V": 0.0, "Ti": 0.0}, "lowest_empty_state_shares": {"O": 0.25, "Si": 0.0, "Hf": 0.03, "V": 0.71, "Ti": 0.02}, "threshold_shift_V": -0.971, "largest_force_left_eV_per_angstrom": 0.144, "dopants": {"Ti": {"effective_coordination_number": 4.0, "oxygen_bond_angstrom": 1.855, "share_of_its_oxygens_on_Si": 0.0, "share_of_its_oxygens_on_Hf": 0.38}, "V": {"effective_coordination_number": 3.82, "oxygen_bond_angstrom": 1.717, "share_of_its_oxygens_on_Si": 0.16, "share_of_its_oxygens_on_Hf": 0.52}}, "Si_O_Si_bridges": 46, "oxygens_on_one_Si": 4, "O_O_bonds": 0}, "structure_from_the_learned_potentials": {"cell_angstrom": [10.5, 10.5, 30.0], "elements": "O O O O Si O O Si Si Si O O Si O O O O Si Si O O O O O Si Si O Si O O O O O Si Si Si O Si Si Si Si O O O O O O Si O O O O O O O O O O Si Si Si O O Si O O Si O O O Si O O O O O Hf O O Hf O O O O Hf O O O O O O O Hf O Hf O Hf O O Hf O O Hf Hf Hf Hf O Hf Hf O O Hf O O Hf O O O O O O Hf Hf O Hf O O O O O Hf Hf Hf O O Hf O Hf O O Hf O O O O O O O V O O O O O O O O V Ti O O O V V O O O V O V Ti", "tags": "101101000001100010010001011001010111111110001101100101011110111010010001211112222122122111112211122211121112211212122121211121121212222212211222111111111111111111111111111", "positions_angstrom": [[1.628, 6.681, 10.792], [8.428, 9.501, 7.526], [1.28, 2.453, 9.715], [8.903, 3.035, 15.576], [6.46, 1.243, 6.05], [6.409, 6.914, 10.81], [7.334, 5.438, 5.767], [0.918, 10.482, 6.564], [5.293, 10.36, 8.294], [8.407, 6.592, 6.225], [3.147, 2.494, 6.133], [8.142, 5.303, 12.765], [7.364, 8.165, 11.193], [2.041, 4.934, 6.103], [6.105, 4.55, 8.016], [6.341, 0.931, 7.642], [5.166, 10.295, 9.906], [0.314, 2.493, 8.377], [7.405, 8.448, 8.222], [2.008, 9.152, 10.099], [0.814, 1.424, 7.286], [8.409, 8.034, 5.395], [5.873, 8.886, 7.833], [4.556, 5.228, 10.175], [0.693, 5.272, 6.971], [5.339, 10.312, 11.528], [5.604, 1.353, 11.947], [3.574, 0.929, 6.178], [9.287, 2.164, 8.77], [5.324, 2.702, 9.694], [3.861, 0.274, 7.654], [3.979, 10.009, 12.292], [2.281, 0.068, 5.666], [0.566, 9.323, 9.327], [2.367, 8.045, 11.262], [9.331, 6.106, 12.012], [0.224, 2.556, 19.041], [0.454, 6.513, 9.677], [9.18, 1.315, 10.156], [6.705, 4.599, 12.766], [2.508, 10.313, 12.866], [7.872, 6.982, 7.717], [10.147, 10.115, 5.615], [5.003, 0.852, 5.38], [6.498, 9.271, 12.013], [10.249, 7.949, 9.498], [0.218, 3.897, 7.636], [6.37, 2.246, 10.854], [1.797, 1.028, 12.042], [9.927, 5.966, 6.2], [1.153, 6.205, 8.198], [3.903, 7.504, 11.425], [7.592, 0.254, 5.389], [1.842, 8.825, 12.613], [3.555, 4.084, 8.143], [7.596, 1.272, 10.408], [5.374, 5.541, 12.646], [6.864, 3.613, 11.508], [1.035, 2.295, 11.345], [6.264, 4.364, 6.385], [4.984, 6.321, 11.261], [10.087, 10.473, 9.924], [9.801, 5.638, 10.477], [4.898, 4.13, 9.057], [9.916, 2.057, 11.418], [6.743, 2.852, 5.935], [3.355, 4.049, 6.518], [1.516, 3.662, 12.088], [0.94, 9.397, 7.768], [4.732, 4.597, 5.829], [8.635, 9.6, 5.917], [7.687, 8.785, 9.761], [4.523, 9.566, 22.805], [0.602, 9.778, 19.225], [0.7, 6.174, 15.427], [3.068, 4.294, 20.826], [10.283, 2.364, 17.006], [7.292, 0.82, 24.565], [1.994, 9.564, 22.599], [0.752, 2.566, 24.187], [7.292, 7.822, 24.576], [5.369, 5.642, 19.595], [7.291, 4.315, 24.571], [4.848, 4.32, 24.613], [4.393, 7.604, 19.173], [4.848, 7.814, 24.616], [4.527, 2.568, 22.8], [8.262, 2.841, 18.408], [8.417, 6.055, 15.915], [8.294, 4.593, 20.922], [0.555, 4.322, 20.855], [10.087, 7.702, 17.309], [5.997, 2.567, 24.193], [9.77, 9.566, 22.808], [1.61, 6.116, 20.563], [2.655, 0.17, 14.446], [1.705, 2.672, 20.485], [4.85, 0.819, 24.616], [7.243, 6.075, 22.616], [5.995, 9.566, 24.197], [2.759, 0.862, 20.832], [5.951, 8.043, 20.334], [4.34, 0.926, 19.221], [0.746, 6.067, 24.189], [3.957, 4.391, 18.914], [2.029, 9.434, 20.496], [8.127, 9.219, 18.705], [3.409, 7.817, 23.084], [5.991, 6.068, 24.197], [6.471, 9.116, 15.765], [0.66, 3.613, 14.552], [8.656, 7.818, 23.098], [5.489, 2.879, 19.014], [7.241, 9.568, 22.612], [7.113, 6.261, 20.521], [4.526, 6.069, 22.797], [10.104, 4.32, 24.618], [6.778, 1.533, 16.235], [2.045, 7.82, 24.563], [3.93, 8.156, 16.816], [9.772, 6.07, 22.804], [9.594, 4.355, 19.426], [7.65, 10.205, 17.05], [6.446, 0.642, 18.411], [3.412, 4.318, 23.081], [3.614, 9.505, 19.123], [10.469, 6.189, 19.326], [1.998, 2.569, 22.599], [9.341, 0.632, 16.824], [2.045, 4.314, 24.556], [7.128, 9.937, 20.51], [3.414, 0.817, 23.082], [8.66, 4.319, 23.096], [10.105, 0.818, 24.616], [9.774, 2.57, 22.804], [0.75, 9.564, 24.189], [3.23, 7.693, 20.909], [8.662, 0.818, 23.093], [2.045, 0.815, 24.553], [6.434, 3.984, 16.865], [9.868, 8.22, 19.305], [1.996, 6.073, 22.603], [10.103, 7.815, 24.62], [7.247, 2.573, 22.61], [8.704, 7.629, 11.935], [3.785, 4.586, 16.879], [7.859, 1.453, 13.745], [6.133, 7.338, 17.707], [10.108, 6.141, 16.586], [8.546, 0.603, 21.011], [6.385, 3.825, 14.165], [3.008, 2.556, 18.947], [1.614, 1.881, 16.4], [0.133, 5.895, 12.943], [0.718, 7.905, 20.889], [5.563, 6.204, 15.492], [10.234, 4.492, 17.348], [3.086, 1.34, 15.733], [7.084, 5.722, 17.023], [5.467, 0.515, 20.738], [3.979, 2.635, 15.039], [7.96, 5.72, 18.63], [7.484, 2.492, 14.873], [6.729, 2.517, 17.873], [3.995, 0.775, 17.004], [2.954, 5.044, 14.181], [2.866, 6.153, 18.908], [5.401, 7.813, 16.206], [8.464, 7.797, 20.872], [1.296, 4.669, 13.565], [4.337, 4.506, 15.23]]}, "structure_after_r2SCAN": {"cell_angstrom": [10.5, 10.5, 30.0], "elements": "O O O O Si O O Si Si Si O O Si O O O O Si Si O O O O O Si Si O Si O O O O O Si Si Si O Si Si Si Si O O O O O O Si O O O O O O O O O O Si Si Si O O Si O O Si O O O Si O O O O O Hf O O Hf O O O O Hf O O O O O O O Hf O Hf O Hf O O Hf O O Hf Hf Hf Hf O Hf Hf O O Hf O O Hf O O O O O O Hf Hf O Hf O O O O O Hf Hf Hf O O Hf O Hf O O Hf O O O O O O O V O O O O O O O O V Ti O O O V V O O O V O V Ti", "tags": "101101000001100010010001011001010111111110001101100101011110111010010001211112222122122111112211122211121112211212122121211121121212222212211222111111111111111111111111111", "positions_angstrom": [[1.655, 6.615, 10.762], [8.428, 9.501, 7.526], [1.272, 2.437, 9.707], [8.601, 2.706, 15.598], [6.46, 1.243, 6.05], [6.387, 6.925, 10.789], [7.334, 5.438, 5.767], [0.918, 10.482, 6.564], [5.293, 10.36, 8.294], [8.407, 6.592, 6.225], [3.147, 2.494, 6.133], [8.155, 5.261, 12.762], [7.325, 8.179, 11.189], [2.041, 4.934, 6.103], [6.105, 4.55, 8.016], [6.341, 0.931, 7.642], [5.115, 10.288, 9.906], [0.314, 2.493, 8.377], [7.405, 8.448, 8.222], [2.038, 9.097, 10.074], [0.814, 1.424, 7.286], [8.409, 8.034, 5.395], [5.873, 8.886, 7.833], [4.555, 5.21, 10.184], [0.693, 5.272, 6.971], [5.287, 10.329, 11.53], [5.587, 1.372, 11.91], [3.574, 0.929, 6.178], [9.287, 2.164, 8.77], [5.299, 2.681, 9.658], [3.861, 0.274, 7.654], [3.943, 10.047, 12.352], [2.281, 0.068, 5.666], [0.583, 9.303, 9.326], [2.381, 7.978, 11.232], [9.297, 6.132, 12.025], [-0.662, 2.258, 19.272], [0.45, 6.49, 9.68], [9.157, 1.277, 10.126], [6.742, 4.501, 12.725], [2.416, 10.253, 12.819], [7.872, 6.982, 7.717], [10.147, 10.115, 5.615], [5.003, 0.852, 5.38], [6.447, 9.283, 11.994], [10.261, 7.936, 9.52], [0.218, 3.897, 7.636], [6.369, 2.23, 10.795], [1.739, 0.965, 11.979], [9.927, 5.966, 6.2], [1.153, 6.205, 8.198], [3.908, 7.457, 11.475], [7.592, 0.254, 5.389], [1.812, 8.752, 12.56], [3.555, 4.084, 8.143], [7.569, 1.219, 10.355], [5.425, 5.471, 12.636], [6.917, 3.605, 11.393], [0.984, 2.242, 11.315], [6.264, 4.364, 6.385], [5.004, 6.281, 11.287], [10.102, 10.458, 9.905], [9.789, 5.646, 10.501], [4.898, 4.13, 9.057], [9.869, 2.02, 11.399], [6.743, 2.852, 5.935], [3.355, 4.049, 6.518], [1.453, 3.602, 12.066], [0.94, 9.397, 7.768], [4.732, 4.597, 5.829], [8.635, 9.6, 5.917], [7.691, 8.786, 9.76], [3.628, 9.408, 22.896], [-0.229, 9.636, 19.306], [0.213, 6.178, 16.205], [2.226, 4.138, 20.938], [9.698, 2.076, 17.191], [6.397, 0.662, 24.655], [1.099, 9.406, 22.689], [-0.143, 2.409, 24.278], [6.396, 7.664, 24.667], [4.531, 5.483, 19.708], [6.396, 4.157, 24.661], [3.953, 4.162, 24.704], [3.561, 7.446, 19.248], [3.953, 7.656, 24.706], [3.632, 2.411, 22.89], [7.376, 2.654, 18.421], [7.888, 5.655, 16.09], [7.455, 4.419, 21.029], [-0.287, 4.218, 20.874], [8.889, 7.669, 17.424], [5.102, 2.409, 24.284], [8.875, 9.408, 22.898], [0.774, 5.97, 20.621], [2.338, 0.071, 14.414], [0.856, 2.512, 20.61], [3.955, 0.661, 24.706], [6.348, 5.917, 22.706], [5.1, 9.408, 24.287], [1.924, 0.708, 20.922], [5.12, 7.892, 20.384], [3.474, 0.789, 19.235], [-0.149, 5.909, 24.28], [3.128, 4.229, 19.049], [1.188, 9.284, 20.579], [7.27, 9.187, 18.895], [2.514, 7.659, 23.175], [5.096, 5.91, 24.287], [5.773, 8.909, 15.863], [0.372, 3.763, 14.5], [7.761, 7.66, 23.189], [4.608, 2.714, 18.851], [6.346, 9.41, 22.702], [6.282, 6.074, 20.599], [3.631, 5.911, 22.887], [9.209, 4.163, 24.708], [6.285, 1.313, 16.133], [1.15, 7.662, 24.653], [3.316, 7.898, 17.063], [8.877, 5.912, 22.894], [8.724, 4.093, 19.507], [7.004, 10.004, 17.11], [5.631, 0.515, 18.297], [2.517, 4.16, 23.172], [2.767, 9.359, 19.212], [9.688, 6.05, 19.15], [1.103, 2.411, 22.689], [8.72, 0.381, 16.998], [1.15, 4.156, 24.646], [6.26, 9.792, 20.636], [2.518, 0.659, 23.172], [7.764, 4.161, 23.187], [9.21, 0.66, 24.707], [8.879, 2.413, 22.894], [-0.145, 9.406, 24.279], [2.374, 7.537, 20.983], [7.767, 0.66, 23.184], [1.15, 0.657, 24.643], [5.622, 3.748, 16.676], [8.982, 8.13, 19.396], [1.1, 5.915, 22.694], [9.208, 7.657, 24.711], [6.352, 2.415, 22.7], [8.65, 7.639, 11.953], [3.032, 4.511, 17.021], [7.683, 1.055, 13.77], [5.577, 7.099, 17.793], [9.445, 6.003, 17.111], [7.673, 0.464, 21.119], [6.434, 3.576, 14.012], [2.112, 2.412, 19.023], [0.963, 1.7, 16.326], [0.111, 6.01, 12.975], [-0.141, 7.713, 20.928], [5.022, 6.01, 15.581], [9.502, 4.153, 17.553], [2.495, 1.226, 15.742], [6.45, 5.428, 17.022], [4.649, 0.435, 20.705], [3.433, 2.542, 15.16], [7.149, 5.415, 18.74], [7.226, 2.159, 14.806], [5.911, 2.272, 17.77], [3.289, 0.613, 17.06], [2.705, 5.075, 14.224], [2.039, 5.984, 19.004], [4.788, 7.592, 16.368], [7.621, 7.6, 20.95], [1.162, 4.653, 13.474], [3.836, 4.366, 15.512]]}, "run_times": ["melt and quench of 2 cells with the learned potential PET-MAD, 64 runs (171 atoms): 2,806 to 5,474 s each on 4 vCPUs (AMD EPYC, Intel Xeon).", "r²SCAN relaxation, 127 runs (171 atoms): 115 to 875 s each on 16 vCPUs (AMD EPYC, Intel Xeon).", "HSE06 single point, 4 runs (171 atoms): 516 to 1,240 s each on 16 vCPUs (AMD EPYC, Intel Xeon)."]}